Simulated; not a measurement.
{"formula": "HgTiO3", "space_group": "R-3c", "property": "band gap under pressure", "method": {"name": "r²SCAN, from cells of slightly less and more volume with the shape and atoms relaxed, at 0 K", "program": "dft", "known_error": "In our tests of r²SCAN on nine mostly stiff crystals without moments, the gap's dE/d ln V was on average 1.0 eV from the measured one and its dE/dP 7 meV per GPa, though a soft crystal's error per GPa can be many times that."}, "notes": ["The slopes leave out spin–orbit coupling, which can change them.", "The remaining notes are on the crystal's structure and ground state.", "The measured crystal that matches it was made under high pressure, and may be only metastable at normal pressure.", "A real form can lie above another if it is made at high pressure or temperature. DFT can also misrank two forms, as r²SCAN puts rutile above anatase, and hcp Co above bcc.", "The gap in r²SCAN is typically 20 to 30% too narrow, by our tests."], "values": {"gap_slope_with_pressure_meV_per_GPa": 12.8, "gap_slope_with_log_volume_eV": -2.61, "least_direct_gap_slope_with_log_volume_eV": -2.61, "hydrostatic_bulk_modulus_GPa": 204}, "structure": {"cell": {"a": 5.385, "c": 13.64}, "sites": [["Hg", "6a", 0, 0, 0.25], ["Ti", "6b", 0, 0, 0], ["O", "18e", 0.4166, 0, 0.25]], "relaxed_in": "r²SCAN", "starting_structure": "a measured one from the Crystallography Open Database"}, "ground_state": {"method": "r²SCAN", "program": "dft", "energy_above_hull_meV_per_atom": 73, "band_gap_eV": 1.83, "band_gap_with_spin_orbit_eV": 1.75, "magnetic_order": "none"}, "notes_on_the_results": {"notes": ["With 2% less and more volume (steps of 0.02 in ln V), and the shape and atoms relaxed, the pressure changes by +4.25 and −3.89 GPa, which is a bulk modulus of 204 GPa. Each 1% of volume changes a by 0.27% and c by 0.46%.", "The r²SCAN gap changes by +52 meV when squeezed and by −53 meV when stretched, so dE/d ln V is −2.61 eV and dE/dP is 12.8 meV per GPa.", "The gap stays direct, so the least direct gap has nearly the same slope.", "The remaining notes are on the crystal's structure and ground state.", "Another structure of this formula, one built by analogy with a form of CdTiO₃, in space group R-3, lies 19 meV per atom below the crystal."]}, "run_times": {"this_property": ["r²SCAN relaxation in a fixed cell, 5 runs (10 atoms, 7×7×7 k-mesh): from 6 s (1 step) to 7 s (2 steps) on 16 vCPUs (AMD EPYC), summing to 33 s.", "r²SCAN single point with band energies, 3 runs (10 atoms, 108 k-points, bands at 39 k-points): 7 s each on 4 vCPUs (AMD EPYC), summing to 21 s.", "Together these used 10 vCPU-minutes."]}}